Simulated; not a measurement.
{"formula": "Nb3Ga2", "space_group": "P4/mbm", "property": "electric field gradients and quadrupole couplings", "method": {"name": "r²SCAN", "program": "dft", "known_error": "In our tests on 74 crystals, 83 quadrupole couplings of various elements lay typically 10% from the measured ones, and within 25% four times in five, though small ones can be far off."}, "notes": ["The gradients are for atoms at rest. Vzz is the tensor's principal value of largest size. A coupling is the size of eQVzz/h, for the isotope's tabulated quadrupole moment Q (Stone, IAEA, INDC(NDS)-0833, 2021). A site's number counts its element's sites in the structure's order."], "caution": "Some of these results are doubtful; see the notes after them.", "structure": {"cell": {"a": 6.908, "c": 3.507}, "sites": [["Nb", "2a", 0, 0, 0], ["Nb", "4h", 0.1755, 0.6755, 0.5], ["Ga", "4g", 0.3746, 0.8746, 0]], "relaxed_in": "r²SCAN", "starting_structure": "a measured one from the Crystallography Open Database"}, "values": {"sites": {"Nb1": {"Vzz_1e21_V_per_m2": 1.22, "asymmetry": 0.0, "isotope": "93Nb", "quadrupole_coupling_size_MHz": 9.41, "highest_NQR_line_MHz": 1.57}, "Nb2": {"Vzz_1e21_V_per_m2": 1.65, "asymmetry": 0.25, "isotope": "93Nb", "quadrupole_coupling_size_MHz": 12.8, "highest_NQR_line_MHz": 2.12}, "Ga": {"Vzz_1e21_V_per_m2": -3.0, "asymmetry": 0.31, "Vzz_axis": "at right angles to c", "isotope": "69Ga", "quadrupole_coupling_size_MHz": 12.4, "highest_NQR_line_MHz": 6.31}}}, "ground_state": {"method": "r²SCAN", "program": "dft", "energy_above_hull_meV_per_atom": 0, "magnetic_order": "none"}, "notes_on_the_results": {"notes": ["By Löwdin's projections, Ga's p orbital along the axis of Vzz holds 0.88 electrons, and the two across it 0.79 each on average. These counts move charge from anions to cations, so they compare only between sites with like neighbours, and to about 0.03 electron. So small an imbalance says little about the gradient.", "At Nb1 and Nb2, a coarser mesh of k-points may change the gradient by up to a quarter, or by 0.04 × 10²¹ V/m² where it is small."]}, "run_times": {"this_property": ["r²SCAN single point with electric field gradients (10 atoms, 2,352 k-points): 21 s on 16 vCPUs (AMD EPYC).", "r²SCAN single point with electric field gradients (10 atoms, 1,152 k-points): 16 s on 4 vCPUs (AMD EPYC).", "r²SCAN single point (10 atoms, 504 k-points): 29 s on 4 vCPUs (AMD EPYC).", "Together these used 8.6 vCPU-minutes."]}}